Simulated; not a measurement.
{"series": "Crystals of Fe with 3 ligands bound by 2 N", "what_changes": "the ligands, or the crystal's form", "about": "These values are gathered from the members' own records, and the series may have further members that aren't given here. A pair of members is compared in the methods that have both. The methods disagree on it if two put it in opposite orders, each by more than any stated margin, and it's otherwise too close to tell if one is within that margin. Signs are counted likewise. A percentage is null where the mean size is within the margin. Agreement between methods doesn't show that they're right.", "quantities": [{"quantity": "the static energy of sublimation, in kJ/mol", "methods_and_checks": ["Plane-wave PAW DFT in VASP 6.6.1, at 520 eV, without spin–orbit coupling. rev-vdW-DF2 relaxed the crystal, with its cell and in its starting symmetry unless a mode at Γ proved clearly unstable, and the free molecule. r²SCAN-D4, r²SCAN+rVV10 and, in all but the dearest crystals, PBE0-D4 are single points on those structures. The compound is taken to stay this crystal and to evaporate whole: melting, other crystal forms, the loss of a ligand and decomposition weren't calculated, so a value doesn't show that it can be sublimed. In a check against measurements, rev-vdW-DF2 met our marks for enthalpies and temperatures, but missed our mark for changes between like compounds. They're mostly halides, carbonyls, cyclopentadienyls and β-diketonates, with no amide or alkoxide. Some vibrations, single points and gases' shapes were redone after its first scores. On 69 measured crystals the enthalpy's mean error was 13% in rev-vdW-DF2, 13% in r²SCAN-D4, 19% in r²SCAN+rVV10 and 11% in PBE0-D4, with biases of +8%, +3%, +17% and +3%. Part of that is the measurements', as two of one compound differ by 13% on average, in the 39 that have several. In rev-vdW-DF2 the change between 92 like pairs was off by 14 kJ/mol (81% of its mean size), with the right sign in 40 of the 53 changes of 10 kJ/mol or more. On 29, the kelvins at which a measured pressure is reached were off by 8%, 12%, 8% and 12%, in that order of methods, and the pressures by a mean 1.0, 1.6, 1.0 and 1.7 powers of ten. For the 16 metal-organics, hypothetical packings included, log10 of the calculated pressure over the measured one averaged +1.2, +1.9, +0.1 and +2.4, and 9 M(acac)3's entropies of sublimation were 12 to 20% too high, which r²SCAN+rVV10's high enthalpies offset. Hypothetical packings were off by 24% in 25 enthalpies and 15% in 6 temperatures, in rev-vdW-DF2. The worst temperature, ZrBr4's, was off by -44%."], "members": [{"member": "Fe(tmeda)(C6H14N3)2 (tmeda is CN(C)CCN(C)C; C6H14N3 is CC[N-]N=NC(C)(C)C) in Pna2_1, COD 7044130", "rev-vdW-DF2": 129.2, "r²SCAN-D4": 114.1, "r²SCAN+rVV10": 135.2, "PBE0-D4": 106.2}, {"member": "Fe(C7H16N3)2(tmeda) (C7H16N3 is CC(C)[N-]N=NC(C)(C)C; tmeda is CN(C)CCN(C)C) in C2/c, COD 7044127", "rev-vdW-DF2": 148.5, "r²SCAN-D4": 129.3, "r²SCAN+rVV10": 154.2, "PBE0-D4": 117.2}, {"member": "Fe(C8H18N3)2(tmeda) (C8H18N3 is CC(C)(C)N=N[N-]C(C)(C)C; tmeda is CN(C)CCN(C)C) in C2/c, COD 7044129", "note": "In the gas the longest Fe–N is over 15% longer than in the crystal, so the molecule's own bonding changes as it leaves. Its mean bonds are still over the crystal's bonded pairs.", "rev-vdW-DF2": 140.9, "r²SCAN-D4": 122.5, "r²SCAN+rVV10": 147.2, "PBE0-D4": 113.6}], "agreement": {"margin": 2.0, "all methods": {"on_each_member's_sign": {"agree": 3, "disagree": 0}, "on_each_pair's_order": {"agree": 3, "disagree": 0}}, "r²SCAN-D4 against rev-vdW-DF2": {"on_each_member's_sign": {"agree": 3, "disagree": 0}, "on_each_pair's_order": {"agree": 3, "disagree": 0}, "mean_difference": -17.6, "mean_absolute_difference_as_percent_of_the_mean_size": 12.6, "mean_absolute_difference_in_changes_between_members_as_percent_of_their_mean_size": 21.2}, "r²SCAN+rVV10 against rev-vdW-DF2": {"on_each_member's_sign": {"agree": 3, "disagree": 0}, "on_each_pair's_order": {"agree": 3, "disagree": 0}, "mean_difference": 6.0, "mean_absolute_difference_as_percent_of_the_mean_size": 4.3, "mean_absolute_difference_in_changes_between_members_as_percent_of_their_mean_size": 3.1}, "PBE0-D4 against rev-vdW-DF2": {"on_each_member's_sign": {"agree": 3, "disagree": 0}, "on_each_pair's_order": {"agree": 3, "disagree": 0}, "mean_difference": -27.2, "mean_absolute_difference_as_percent_of_the_mean_size": 19.5, "mean_absolute_difference_in_changes_between_members_as_percent_of_their_mean_size": 43.0}}}]}